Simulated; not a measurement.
{"formula": "Pd2In3", "space_group": "P-3m1", "property": "plasma frequency and Fermi velocity", "method": {"name": "r²SCAN", "program": "The DFT code and BoltzTraP2 26.3.1", "known_error": "In our tests on 28 metals, its plasma frequencies missed the measured ones by 13% in the median and were mostly too high, most of all in the magnets Fe and FeSn, at 1.7 and 2.6 times the measured."}, "notes": ["BoltzTraP2 interpolated the bands from 231 irreducible k-points. The sums over the Fermi surface are at 300 K, without spin–orbit coupling. The plasma frequency is Drude's, unscreened. All electrons are taken to have one mean free path λ, which isn't calculated. Correlations that make electrons heavier are left out."], "values": {"plasma_frequency_eV": 5.75, "rms_fermi_velocity_1e5_m_per_s": 9.73, "resistivity_times_mean_free_path_1e-16_ohm_m2": 14.9, "lowest_plasma_frequency_eV": 4.75, "highest_plasma_frequency_eV": 6.19, "resistivity_times_mean_free_path_along_best_axis_1e-16_ohm_m2": 13.3, "resistivity_times_mean_free_path_along_worst_axis_1e-16_ohm_m2": 19.9}, "structure": {"cell": {"a": 4.562, "c": 5.537}, "sites": [["Pd", "2d", "1/3", "2/3", 0.1493], ["In", "1a", 0, 0, 0], ["In", "2d", "1/3", "2/3", 0.6445]], "relaxed_in": "r²SCAN", "starting_structure": "a calculated one from the Materials Project"}, "ground_state": {"method": "r²SCAN", "program": "dft", "energy_above_hull_meV_per_atom": 0, "magnetic_order": "none"}, "notes_on_the_results": {"notes": ["The plasma frequency is 6.19 eV in the ab plane and 4.75 along c, with a root mean square of 5.75.", "The resistivity times λ is 13.3 × 10⁻¹⁶ Ω m² in the ab plane and 19.9 along c, with a harmonic mean of 14.9."]}, "run_times": {"this_property": ["r²SCAN single point with band energies, 3 runs (5 atoms, 525 k-points): from 12 s (bands at 102 k-points) to 20 s (bands at 231 k-points) on 4 vCPUs, summing to 51 s.", "BoltzTraP2, band interpolation and Boltzmann transport, 2 runs (5 atoms, 4 bands): 10 s (231 irreducible k-points) and 11 s (102 irreducible k-points) on 4 vCPUs (AMD EPYC).", "Together these used 4.8 vCPU-minutes."]}}